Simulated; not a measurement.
{"formula": "RbFeTc2O8", "space_group": "P-3m1", "property": "relaxed structure and formation energy", "method": {"name": "r²SCAN+U (U = 2.5 eV on Fe)", "program": "dft", "known_error": "On oxides and halides with a U in our tests, it missed measured formation enthalpies by 0.03 eV per atom and volumes by 1% on average. Its competing phases and elements may have used any of our builds. Put on one zero, their energies agreed within 0.13 meV per atom in nine of ten, but about one magnetic run in fifty ended in another state."}, "notes": ["A learned potential took the relaxation's first steps, and DFT finished it. No distortion of lower symmetry was looked for, except any that an order of spins or orbitals brings, so the crystal may be unstable against one.", "The hull is built from a list of measured and predicted phases of these elements, in the same method. Most of those were relaxed by a learned potential and then loosely by DFT, which in a few left the potential's cell as it was.", "The energies of the metals with a U, and of O₂, F₂ and Cl₂, each have a shift that is fitted to measured formation enthalpies.", "The density takes Tc's mass number as 98.", "The states at the Fermi level are averaged over about 0.1 eV.", "A label such as O1 counts that element's sites, in the structure's order.", "The formation energy is relative to bcc Rb, Fe's fitted energy, hcp Tc and O₂'s fitted energy.", "Our list of phases has no other structure of this formula, so none was compared.", "Technetium has no stable isotope, so this crystal is radioactive.", "r²SCAN+U can choose the wrong magnetic order, or give one to a crystal that really has none."], "caution": "Some of these results are doubtful; see the notes after them.", "values": {"formation_energy_eV_per_atom": -1.726, "energy_above_hull_meV_per_atom": 94, "band_gap_eV": 0.0, "states_at_fermi_level_per_eV_per_atom": 0.29, "unenhanced_sommerfeld_coefficient_mJ_per_K2_per_mol_of_atoms": 0.67, "density_g_per_cm3": 3.66, "volume_Å3_per_atom": 17.57, "magnetic_order": "ferromagnetic", "kind_of_order_is_decided_in_this_method": false, "net_moment_μB_per_formula_unit": 3.0, "dimensions_of_bonding": 3, "is_polar": false, "nearest_neighbours_Å": {"Tc–O": 1.72, "Fe–O": 2.05, "Rb–O": 2.99}, "neighbours": {"Rb": "12 O (6 at 2.99 and 6 at 3.32 Å)", "Fe": "6 O at 2.05 Å [FeO₆ octahedron]", "Tc": "4 O (1 at 1.72 and 3 at 1.74 Å) [TcO₄ tetrahedron]", "O1": "1 Tc at 1.72 Å and 3 Rb at 3.32 Å", "O2": "1 Tc at 1.74 Å, 1 Fe at 2.05 Å (Tc–O–Fe 163°) and 1 Rb at 2.99 Å"}, "shortest_distances_of_other_pairs_Å": {"Rb–Fe": 3.68, "Fe–Tc": 3.76, "Rb–Tc": 3.83}, "lowest_mixture_of_other_formulas": [{"formula": "RbTcO4", "space_group": "I4_1/a", "share_of_atoms": 0.5, "formation_energy_eV_per_atom": -1.946, "structure_is_from": "the Materials Project"}, {"formula": "FeTc2O8", "space_group": "C2/m", "share_of_atoms": 0.183, "formation_energy_eV_per_atom": -1.624, "structure_is_by_analogy": true}, {"formula": "Fe2O3", "space_group": "R-3c", "share_of_atoms": 0.167, "formation_energy_eV_per_atom": -1.703, "structure_is_from": "the Materials Project"}, {"formula": "TcO2", "space_group": "P2_1/c", "share_of_atoms": 0.15, "formation_energy_eV_per_atom": -1.766, "structure_is_from": "the Materials Project"}], "energy_above_that_mixture_meV_per_atom": 94}, "structure": {"cell": {"a": 5.748, "c": 7.368}, "sites": [["Rb", "1a", 0, 0, 0], ["Fe", "1b", 0, 0, 0.5], ["Tc", "2d", "1/3", "2/3", 0.2607], ["O", "2d", "1/3", "2/3", 0.0272], ["O", "6i", 0.1676, 0.8324, 0.3374]], "relaxed_in": "r²SCAN+U (U = 2.5 eV on Fe)", "before_relaxation": {"source": "a calculated one from the Alexandria database", "space_group": "P-3m1", "cell": {"a": 5.842, "c": 7.662}, "sites": [["Rb", "1a", 0, 0, 0], ["Fe", "1b", 0, 0, 0.5], ["Tc", "2d", "1/3", "2/3", 0.2653], ["O", "2d", "1/3", "2/3", 0.0374], ["O", "6i", 0.1678, 0.8322, 0.3393]]}}, "notes_on_the_results": {"notes": ["Through its 6 O, Fe shares corners with 6 Tc. Through its 4 O, Tc shares corners with 3 Fe. That count leaves out Rb.", "The magnetic order is undecided, since the lowest states are too close to rank with confidence.", "Occupations of the d shells' natural orbitals, out of 1 for each spin, with U = 2.5 eV on Fe: Fe, majority 0.99 × 3, 0.97 × 2 and minority 0.84, 0.13 × 2, 0.07 × 2.", "The electrons with a U may settle in several states, and this is the lowest that a search found in this cell.", "The crystal comes out as a metal with its U, which suits insulators: a U favours moments, and an order of charges or orbitals that would open a gap can be missed."]}, "run_times": {"relaxation_and_ground_state": ["The learned potential PET-OMat, first guess at the structure, which DFT may not use (12 atoms): 11 s on 4 vCPUs (Intel Xeon).", "r²SCAN+U single point, 14 runs (12 atoms): from 11 s (144 k-points, light settings) to 96 s (100 k-points, spin-polarised, light settings) on 4 vCPUs (Intel Xeon), summing to 7.2 min.", "r²SCAN+U single point, 16 runs (spin-polarised): from 8 s (24 atoms, 72 k-points, light settings) to 82 s (24 atoms, 243 k-points) on 16 vCPUs, summing to 5.9 min.", "r²SCAN+U search for the lowest filling of the orbitals, 2 runs (12 atoms, 18 k-points, spin-polarised, light settings): 29 to 80 s each on 4 vCPUs (Intel Xeon).", "r²SCAN+U relaxation, 3 runs (12 atoms, spin-polarised): from 34 s (240 k-points, 6 steps) to 72 s (180 k-points, 7 steps) on 16 vCPUs (Intel Xeon), summing to 2.5 min.", "r²SCAN+U single point with band energies, 3 runs (12 atoms, 480 k-points, spin-polarised): from 15 s (bands at 72 k-points) to 57 s (bands at 287 k-points) on 16 vCPUs, summing to 1.8 min.", "Together these used 3.3 vCPU-hours."]}}